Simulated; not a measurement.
{"fragment": "SiBr4", "formula": "SiBr4", "face": "ScSi(010)", "about": "Part of a network of reactions for the thermal atomic layer deposition of ScSi on itself. The slab was cut from the crystal at rev-vdW-DF2's lattice (a = 3.975, b = 9.870, c = 3.658 Å), and is 7.6 Å thick, with its lowest 50% of atoms held and Sc and Si outermost. In rev-vdW-DF2 it had the lowest surface energy of 26 endings of 9 low-index faces that aren't polar, each in its smallest cell, at chemical potentials midway between those of the film's equilibria with its two neighbouring solids. In rev-vdW-DF2's tests of this slab with Cl, CO and an adatom, a finer k-mesh than the energies' moved an energy of adsorption by up to 0.01 eV (0.6%), a wider cell (where the site was the same) by 0.007 eV (0.3%), and more held layers by 0.02 eV (1.1%), where the percentages are of those energies' mean size. Its low work function can bring the program's warning of density in the vacuum, but 7.5 Å more vacuum moved the energies of HN(CH₃)₂, CH₃ and Br by at most 0.001 eV (0.1% of their binding).", "method": "Plane-wave PAW DFT. rev-vdW-DF2 made the structures and vibrations, from starts that learned potentials proposed, and r²SCAN+rVV10, optB88-vdW and RPBE are single points on those structures. optB88-vdW is close kin to rev-vdW-DF2, so their agreement shows little, and RPBE has no dispersion, so it binds large fragments too weakly. A star marks what is adsorbed. Each fragment is alone in its cell on a clean face, where a film that grows is crowded and rough. Energies are electronic, with no zero-point energy unless they say so. The slab is Sc32Si32, with its lowest 32 atoms held, in a cell of 1.16 nm² by 27.5 Å, with a dipole correction. Its k-mesh is 2×2 shifted for structures and 3×3 for energies, which are extrapolated from a Gaussian smearing of 0.2 eV. Each energy had a search for lower electronic states. rev-vdW-DF2's also tested for a magnet, and the other methods have spin only where it found one. Free molecules and solids were relaxed in rev-vdW-DF2 too, in cells and meshes of their own, and each method has one cutoff for them and the slab. Atoms count as bonded within 1.22 times the sum of their covalent radii plus 0.1 Å, and hollows of different stacking aren't told apart. Wavenumbers are with the slab held still, so by the reduced mass the stretch of a bond to one of its atoms is too low, by up to about half where that atom is much the lighter.", "search": "The learned potential PET-MAD relaxed 112 starts, which were made by bringing the free molecule down onto the face, so a form that lies behind a barrier isn't among them. It then tried 96 changes to the lowest. Another learned potential relaxed 144 more starts. DFT relaxed 3 of the proposed structures.", "known_errors": ["Against 9 binding energies of H, O and small molecules on Ru, Rh and Ir, derived from measurements, the mean absolute error was 0.33 eV (29% of the mean size) in rev-vdW-DF2, 0.49 (43%) in r²SCAN+rVV10, 0.33 (29%) in optB88-vdW and 0.29 (25%) in RPBE. In rev-vdW-DF2, all of them were too strong. RPBE's error is mostly that of NH₃ and two alkanes, which it binds too weakly or not at all. In rev-vdW-DF2, 7 differences between them of over 0.2 eV (0.61 on average) were 25% off, and 100% had the right sign. So rev-vdW-DF2 missed our pass mark (0.2 eV and 25%, with differences under 50% off and 85% right in sign). Trends between faces are barely tested. No measured case had a halogen, a precursor or a large ligand, or was on Mo or a compound.", "A random 75 early fragments were searched again, about three times as hard and from another seed. In rev-vdW-DF2 that found a state over 0.1 eV lower (3% of a mean formation energy) in 6 of them, by at most 0.8 eV. The larger ones among them had had about 50 to 65 starts on PET-MAD, where later ones have 112."], "first_starts_that_became_something_else_on_PET-MAD": {"SiBr3* + Br*": 44, "4 Br* + Si*": 28, "SiBr* + 3 Br*": 21, "SiBr2* + 2 Br*": 16}, "outcome": "No minimum was found in which it stays whole. In rev-vdW-DF2 the lowest of its starts relaxed to SiBr3* + Br*.", "run_times": ["a search for a fragment's poses with the learned potential PET-MAD (69 atoms): 1,029 s on 16 vCPUs (Intel Xeon).", "relaxations with a learned potential, and not DFT (69 atoms): 21 s on one shared H100.", "rev-vdW-DF2 relaxation of a slab, 4 runs (64 to 69 atoms): 66 to 510 s each on 16 vCPUs (AMD EPYC, Intel Xeon).", "rev-vdW-DF2 single point on a slab, with a search for lower electronic states, 2 runs (64 atoms): 44 to 457 s each on 16 vCPUs (Intel Xeon).", "r²SCAN+rVV10 single point on a slab, with a search for lower electronic states (64 atoms): 309 s on 16 vCPUs (Intel Xeon).", "optB88-vdW single point on a slab, with a search for lower electronic states (64 atoms): 57 s on 16 vCPUs (Intel Xeon).", "RPBE single point on a slab, with a search for lower electronic states (64 atoms): 38 s on 16 vCPUs (AMD EPYC)."]}